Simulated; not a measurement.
{"formula": "V2MnFe", "space_group": "P4/mmm", "property": "electric field gradients and quadrupole couplings", "method": {"name": "r²SCAN", "program": "dft", "known_error": "In our tests on 74 crystals, none a known magnet or with a U, 83 quadrupole couplings lay typically 10% from the measured ones, but small ones can be far off, and in four salts with nearly degenerate d orbitals Fe's Mössbauer splittings were mostly 1.6 to 3 times too large."}, "notes": ["The gradients are for atoms at rest. Vzz is the tensor's principal value of largest size. A coupling is the size of eQVzz/h, for the isotope's tabulated quadrupole moment Q (Stone, IAEA, INDC(NDS)-0833, 2021).", "The gradients are those of the magnetic state, whose order, uneven filling of the orbitals or slight distortion can give a site a gradient or an asymmetry that the structure's symmetry forbids. Where it makes a site's atoms differ, the largest is given. An NQR line leaves out the hyperfine field of that order, which would split it.", "The remaining notes are on the crystal's structure and ground state.", "r²SCAN puts the magnetic metals Cr, Fe and Co too low in energy beside many of their compounds, so one that has been made can seem unstable, most of all where that element is among its competing phases.", "r²SCAN can give a metal moments that are too large, or that the real one lacks, and can choose the wrong order.", "r²SCAN's large moments on V made several metals' volumes over 5% too large in our tests."], "caution": "Some of these results are doubtful; see the notes after them.", "values": {"sites": {"V": {"Vzz_1e21_V_per_m2": 0.58, "asymmetry": 0.81, "Vzz_axis": "at right angles to c", "isotope": "51V", "quadrupole_coupling_size_MHz": 0.733, "highest_NQR_line_MHz": 0.146}, "Mn": {"Vzz_1e21_V_per_m2": -0.54, "asymmetry": 0.0, "isotope": "55Mn", "quadrupole_coupling_size_MHz": 4.33, "highest_NQR_line_MHz": 1.3}, "Fe": {"Vzz_1e21_V_per_m2": 0.77, "asymmetry": 0.0}}}, "structure": {"cell": {"a": 4.217, "c": 2.976}, "sites": [["V", "2e", 0, 0.5, 0.5], ["Mn", "1a", 0, 0, 0], ["Fe", "1c", 0.5, 0.5, 0]], "relaxed_in": "r²SCAN", "starting_structure": "a calculated one from the Alexandria database"}, "ground_state": {"method": "r²SCAN", "program": "dft", "energy_above_hull_meV_per_atom": 14, "magnetic_order": "ferrimagnetic"}, "notes_on_the_results": {"notes": ["By Löwdin's projections, V's d orbitals hold 3.94 electrons, and dxy + dx²−y² − (dxz + dyz)/2 − dz² is +0.07, with z along the axis of Vzz. These counts move charge from anions to cations, so they compare only between sites with like neighbours, and to about 0.03 electron. A positive imbalance makes Vzz more positive, but uneven p orbitals, which aren't counted, often outweigh it.", "At Mn and Fe, a coarser mesh of k-points may change the gradient by up to a quarter, or by 0.04 × 10²¹ V/m² where it is small.", "Where the asymmetry is near 1, Vzz's sign and axis say little."]}, "run_times": {"this_property": ["r²SCAN single point with electric field gradients, 2 runs (4 atoms, spin-polarised): 16 s (7,200 k-points) and 43 s (18,772 k-points) on 16 vCPUs (AMD EPYC).", "r²SCAN single point (4 atoms, 3,872 k-points, spin-polarised): 48 s on 4 vCPUs (AMD EPYC).", "Together these used 19 vCPU-minutes."]}}